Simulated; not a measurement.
{"formula": "BaDyIO6", "space_group": "P312", "property": "orbital make-up of the electronic states", "method": {"name": "r²SCAN, with Löwdin's projections of the states", "program": "our DFT code", "known_error": "In our tests on 61 crystals, our DFT code and VASP agreed within 0.05 eV on a centre and 1 point on a share nine times in ten, but another choice of orbitals often changes a share by 10 to 60% of itself, and typically moves a centre by 0.1 eV, or by 0.3 for an early metal's d and 0.7 for a metal's p."}, "notes": ["Our DFT code projects the states on free atoms' orbitals, made orthogonal by Löwdin's method, and our own script averages over energy, so counts and shares are approximate.", "A shell's centre is the mean energy of the middle 80% of its filled states, over all its element's atoms, and its marks are the means around their 10% and 90% points. Its count includes its share of the bonds, so a formally empty shell has one too.", "What a shell has below the lowest energy that is counted, as in the 2s bands of N, O and F, is left out, so its count can be short.", "Energies are from the valence-band top, and states are counted down to −12 eV, or −17 for Ba 5p. A shell may have gaps between its marks, so its centre is a mean and needn't be a level. Weight in a distant band can pull a mark far out, and the centre too.", "The shares of the highest filled and the lowest empty state are means over any states that are degenerate with them. Those within 0.3 eV can differ, since a flatter band nearby can outweigh that state.", "The empty d shell of Ba is projected on for the shares, and not for the counts.", "The d shells of Ba and Dy are wide enough to take in part of the neighbours' states, so their weight in the filled states can be too high.", "These states are calculated without spin–orbit coupling, which would split Ba 5p and I 5p.", "The remaining notes are on the crystal's structure and ground state.", "Dy is calculated as trivalent, with its 4f electrons held in the core, so their moment and levels are left out. Its PAW file is pslibrary's, regenerated with an added f projector that was set by agreement with VASP.", "The gap in r²SCAN is usually too narrow, but the 4f levels that are left out, above all Pr's and Tb's, can really lie inside a wide gap, and make the real one narrower still.", "The ground state's values with spin–orbit coupling are our DFT code's without it, plus the changes that VASP finds in r²SCAN, since our DFT code can't add it with our PAW files that hold 4f electrons in the core."], "caution": "Some of these results are doubtful; see the notes after them.", "values": {"filled_shells": {"Ba 5p": {"electrons_per_atom": 5.9, "centre_eV": -10.2, "lower_mark_eV": -10.8, "upper_mark_eV": -8.9}, "Dy 5d": {"electrons_per_atom": 1.2, "centre_eV": -2.48, "lower_mark_eV": -5.7, "upper_mark_eV": -0.7}, "I 5p": {"electrons_per_atom": 1.4, "centre_eV": -5.6, "lower_mark_eV": -5.8, "upper_mark_eV": -5.4}, "O 2p": {"electrons_per_atom": 5.0, "centre_eV": -1.87, "lower_mark_eV": -5.1, "upper_mark_eV": -0.3}}, "shares_within_0.3_eV_of_the_valence_band_top_percent": {"O 2p": 96, "Ba 5d": 1, "Dy 5d": 1, "the rest": 2}, "shares_within_0.3_eV_of_the_conduction_band_bottom_percent": {"O 2p": 34, "Dy 5d": 15, "Ba 5d": 1, "the rest": 50}, "shares_of_the_highest_filled_state_percent": {"O 2p": 97, "the rest": 3}, "shares_of_the_lowest_empty_state_percent": {"O 2p": 31, "Dy 5d": 16, "the rest": 54}}, "structure": {"cell": {"a": 5.626, "c": 5.535}, "sites": [["Ba", "1a", 0, 0, 0], ["Dy", "1d", "1/3", "2/3", 0.5], ["I", "1f", "2/3", "1/3", 0.5], ["O", "6l", 0.4017, 0.0487, 0.6952]], "relaxed_in": "r²SCAN", "starting_structure": "a calculated one from the Alexandria database"}, "ground_state": {"method": "r²SCAN", "program": "our DFT code", "energy_above_hull_meV_per_atom": 0, "magnetic_order_without_4f_moments": "none"}, "notes_on_the_results": {"notes": ["The highest energy at which Ba 5p holds most of the states is −9.99 eV, with no empty range between that and the next filled states.", "The rest of the states lies in shells that aren't named, such as most elements' outer s, or in no orbital, as between the atoms. At the conduction-band bottom it is so large that the named shells are a poor description. Most metals' empty p shells aren't projected on, so their neighbours' counts and shares take in part of that weight."]}, "run_times": {"this_property": ["Our DFT code, r²SCAN single point with density of states, 2 runs (9 atoms, 5×5×5 k-mesh, 1,440-point k-mesh for the density of states): 11 to 23 s each on 16 vCPUs (Intel Xeon).", "Of these, the runs added for the analysis of the shells (methods run: r²SCAN) used 6.1 vCPU-minutes.", "Of these, the runs added for the analysis of the band edges (methods run: r²SCAN) used 2.9 vCPU-minutes.", "A calculation may also rest on runs that weren't added for it."]}}